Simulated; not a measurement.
{"formula": "VMo2Se2S4", "space_group": "P3m1", "property": "magnetic ground state among collinear orders", "method": {"name": "r²SCAN+rVV10", "program": "dft", "known_error": "On insulators without a U in our tests, it told rightly whether a magnet has a net moment or is an antiferromagnet in 124 of 135, missed measured ordered moments by 0.4 μB on average, and gave an order to 9 of 22 that really have none. Its competing phases and elements may have used one too. Put on one zero, their energies agreed within 0.13 meV per atom in nine of ten, but about one magnetic run in fifty ended in another state."}, "notes": ["The moments are spins alone, and a site's is that within a sphere whose radius is about 0.4 of its atom's shortest bond.", "A label such as Se1 counts that element's sites, in the structure's order."], "caution": "Some of these results are doubtful; see the notes after them.", "structure": {"cell": {"a": 3.217, "c": 19.426}, "sites": [["V", "1a", 0, 0, 0], ["Mo", "1a", 0, 0, 0.3549], ["Mo", "1b", "1/3", "2/3", 0.6732], ["Se", "1b", "1/3", "2/3", 0.083], ["Se", "1b", "1/3", "2/3", 0.917], ["S", "1a", 0, 0, 0.5938], ["S", "1a", 0, 0, 0.7526], ["S", "1b", "1/3", "2/3", 0.2755], ["S", "1b", "1/3", "2/3", 0.4343]], "relaxed_in": "r²SCAN+rVV10", "starting_structure": "a calculated one from the Alexandria database"}, "values": {"magnetic_order": "ferromagnetic", "kind_of_order_is_decided_in_this_method": false, "net_moment_μB_per_formula_unit": 1.0, "magnetisation_T": 0.067, "site_moments_μB": {"V": 0.97, "Se1": -0.07, "Se2": -0.07}, "list_of_orders": [{"order": "spins opposed in none of the V–V pairs at 3.22 Å and all at 19.43 Å", "energy_meV_per_magnetic_atom": 0.0}, {"order": "spins opposed in none of the V–V pairs at 3.22 Å and half at 19.43 Å", "energy_meV_per_magnetic_atom": 0.0}, {"order": "parallel spins", "energy_meV_per_magnetic_atom": 0}, {"order": "spins opposed in 1/3 of the V–V pairs at 3.22 Å and none at 19.43 Å (0.4 to 1.0 μB on V)", "energy_meV_per_magnetic_atom": 37}]}, "ground_state": {"method": "r²SCAN+rVV10", "program": "dft", "energy_above_hull_meV_per_atom": 29}, "notes_on_the_results": {"notes": ["By their coarse meshes of k-points, the list's energies can be several meV off.", "The magnetic order is undecided, since the lowest states are too close to rank with confidence. One of them has opposed spins and no net moment, and the values are for another.", "This is the lowest state found from 11 collinear starts. The list's distances and energies, per V, are from rougher runs with fewer k-points, on the structure relaxed from parallel spins. With the full k-points, and relaxed only where that promised a gain, the best other state lies within 0.1 meV per V of it. The list leaves out further states, from +98 up.", "Calculated moments can open a gap as narrow as this crystal's in one that is really a metal, as r²SCAN's do in TaSe₂, though a real gap may also be wider."]}}